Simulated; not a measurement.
{"formula": "Cu3Mo2O9", "space_group": "P-1", "property": "band gap", "method": {"name": "HSE06, without phonons or spin–orbit coupling", "program": "dft", "known_error": "In our tests on nine magnetic oxides of copper, HSE06's gap was always wider than the measured one, by 1.4 eV on average."}, "notes": ["Whether the gap is direct is judged in the zone of the magnetic cell, which is twice as large as the crystal's primitive cell and folds its bands.", "Excitations within a partly filled d shell can absorb light far below this gap.", "The remaining notes are on the crystal's structure and ground state.", "r²SCAN can choose the wrong magnetic order, or give one to a crystal that really has none."], "values": {"band_gap_eV": 3.47, "gap_type": "direct", "least_direct_gap_eV": 3.47, "sizes_of_the_largest_moments_within_atomic_spheres_μB": {"Cu": 0.74, "O": 0.16}}, "measured": ["Measured on Cu3Mo2O9 (monoclinic P2_1/m, P21/m): ordered moment 0.57 μB (for Cu, 1.6 K, neutron powder diffraction).", "Measured on Cu3Mo2O9 (monoclinic P2_1/m, P21/m): ordered moment 0.5 μB (for Cu, 1.6 K, neutron powder diffraction).", "Measured on Cu3Mo2O9 (monoclinic P2_1/m, P21/m): ordered moment 0.74 μB (for Cu, 1.6 K, neutron powder diffraction)."], "structure": {"cell": {"a": 7.274, "b": 7.779, "c": 8.066, "alpha": 66.25, "beta": 89.91, "gamma": 66.54}, "sites": [["Cu", "2i", 0.0691, 0.1537, 0.4751], ["Cu", "2i", 0.1311, 0.7847, 0.9085], ["Cu", "2i", 0.2895, 0.905, 0.2689], ["Mo", "2i", 0.2042, 0.285, 0.8125], ["Mo", "2i", 0.4381, 0.3292, 0.2921], ["O", "2i", 0.0287, 0.0185, 0.3346], ["O", "2i", 0.1225, 0.5397, 0.7856], ["O", "2i", 0.0923, 0.2896, 0.6178], ["O", "2i", 0.1371, 0.1271, 0.0227], ["O", "2i", 0.2566, 0.5941, 0.1625], ["O", "2i", 0.3073, 0.1705, 0.3593], ["O", "2i", 0.3885, 0.7599, 0.8407], ["O", "2i", 0.4231, 0.6969, 0.5134], ["O", "2i", 0.4686, 0.1776, 0.8272]], "relaxed_in": "r²SCAN", "starting_structure": "a calculated one from the Materials Project"}, "ground_state": {"method": "r²SCAN", "program": "dft", "energy_above_hull_meV_per_atom": 2, "band_gap_eV": 1.26, "magnetic_order": "antiferromagnetic"}, "run_times": {"this_property": ["HSE06 single point with band energies (56 atoms, 8 k-points, bands at 1 k-point, spin-polarised): 11 min on 32 vCPUs (Intel Xeon)."]}}